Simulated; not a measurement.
{"formula": "Ba6AsP2", "space_group": "C2/m", "property": "electric field gradients and quadrupole couplings", "method": {"name": "r²SCAN+rVV10", "program": "dft", "known_error": "In our tests on 74 crystals, none a known magnet or with a U, 83 quadrupole couplings lay typically 10% from the measured ones, but small ones can be far off, and in four salts with nearly degenerate d orbitals Fe's Mössbauer splittings were mostly 1.6 to 3 times too large."}, "notes": ["The gradients are for atoms at rest. Vzz is the tensor's principal value of largest size. A coupling is the size of eQVzz/h, for the isotope's tabulated quadrupole moment Q (Stone, IAEA, INDC(NDS)-0833, 2021). A site's number counts its element's sites in the structure's order."], "caution": "Some of these results are doubtful; see the notes after them.", "values": {"sites": {"Ba1": {"Vzz_1e21_V_per_m2": -2.0, "asymmetry": 0.7, "isotope": "137Ba", "quadrupole_coupling_size_MHz": 11.4, "highest_NQR_line_MHz": 6.15}, "Ba2": {"Vzz_1e21_V_per_m2": 4.03, "asymmetry": 0.22, "isotope": "137Ba", "quadrupole_coupling_size_MHz": 23.0, "highest_NQR_line_MHz": 11.6}, "Ba3": {"Vzz_1e21_V_per_m2": 3.8, "asymmetry": 0.07, "isotope": "137Ba", "quadrupole_coupling_size_MHz": 21.7, "highest_NQR_line_MHz": 10.9}, "As": {"Vzz_1e21_V_per_m2": 3.39, "asymmetry": 0.05, "Vzz_axis": "at 56° to its shortest bond (to Ba)", "isotope": "75As", "quadrupole_coupling_size_MHz": 25.5, "highest_NQR_line_MHz": 12.8}, "P": {"Vzz_1e21_V_per_m2": 1.19, "asymmetry": 0.18}}}, "structure": {"cell": {"a": 20.663, "b": 4.704, "c": 9.394, "beta": 104.21}, "sites": [["Ba", "4i", 0.1611, 0, 0.1055], ["Ba", "4i", 0.1749, 0, 0.5693], ["Ba", "4i", 0.4918, 0, 0.7605], ["As", "2a", 0, 0, 0], ["P", "4i", 0.3334, 0, 0.6624]], "relaxed_in": "r²SCAN+rVV10", "starting_structure": "a calculated one from the Alexandria database"}, "ground_state": {"method": "r²SCAN+rVV10", "program": "dft", "energy_above_hull_meV_per_atom": 30, "magnetic_order": "ferromagnetic"}, "notes_on_the_results": {"notes": ["At Ba1, Ba2, Ba3 and P, a coarser mesh of k-points may change the gradient by up to a quarter, or by 0.04 × 10²¹ V/m² where it is small.", "The gradients are those of the magnetic state, whose order, uneven filling of the orbitals or slight distortion can give a site a gradient or an asymmetry that the structure's symmetry forbids. Where it makes a site's atoms differ, the largest is given. Vzz runs from +2.14 to +4.03 at Ba2, from +2.02 to +3.80 at Ba3 and from +1.03 to +1.19 at P. An NQR line leaves out the hyperfine field of that order, which would split it.", "The remaining notes are on the crystal's structure and ground state.", "DFT often gives a metal weak moments that the real one lacks, so this one's may not be real.", "A distortion to a lower symmetry shifts atoms by up to 0.06 Å, which is averaged out in the structure that is given.", "The ground state's bands, in r²SCAN+rVV10, touch or overlap only slightly, and that functional can close a real gap."]}, "run_times": {"this_property": ["r²SCAN+rVV10 single point with electric field gradients, with its SCF unconverged, 2 runs (9 atoms, 972 k-points, spin-polarised): 16 to 35 min each on 16 vCPUs (AMD EPYC).", "r²SCAN+rVV10 single point with electric field gradients (9 atoms, 972 k-points, spin-polarised): 9.7 min on 32 vCPUs (AMD EPYC).", "r²SCAN+rVV10 single point with electric field gradients (9 atoms, 450 k-points, spin-polarised): 12 min on 16 vCPUs (AMD EPYC).", "r²SCAN+rVV10 single point (9 atoms, 240 k-points, spin-polarised): 12 min on 16 vCPUs (AMD EPYC).", "Together these used 25 vCPU-hours."]}}